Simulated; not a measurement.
{"formula": "HgGa2Te4", "space_group": "I-4", "property": "lattice thermal conductivity", "of": {"temperature_K": 300}, "method": {"name": "the phonons' Boltzmann equation with three-phonon, four-phonon and isotope scattering, and wave-like tunnelling between branches, on forces from r²SCAN+rVV10", "program": "The DFT code, phono3py 4.13 and FourPhonon 1.3, with our own scripts for the force constants", "known_error": "In our test of r²SCAN near 300 K on 44 crystals that are bonded in three dimensions, it lay typically 13% above single crystals' measured values and 50% above polycrystals', and one in ten was off by a factor of 2."}, "notes": ["The crystal is taken as perfectly ordered, and any mixing of its elements on one kind of site, as in a solid solution, would usually lower the conductivity, and greatly if their masses differ widely.", "The conductivity is a mean over directions, for the perfect lattice as it is at 0 K, whether or not that survives to this temperature.", "The force constants were fitted to the forces in 206 randomly displaced supercells, with Born charges found by perturbation theory with r²SCAN.", "The strongest bonds set the cubic forces' share, which says little of a loosely held atom.", "The carriers' medians are weighted by the heat that each mode carries, and that of the free path needn't be the product of the other two. These medians follow whichever modes still carry the heat, so more scattering can raise them.", "Branches are counted from the lowest at each wavevector.", "The phonons' mesh has 1,694 wavevectors, and a listed mode's share of the heat is that of all its equivalent wavevectors together. The modes nearest Γ also stand for the longer waves that the mesh misses, so their shares, and those of the lowest frequencies, depend on the mesh.", "Tunnelling between branches is in the conductivity, and is left out of the shares of the heat and of the medians.", "Wavevectors q are in the reciprocal axes of the conventional cell.", "The values leave out spin–orbit coupling.", "The remaining notes are on the crystal's structure and ground state.", "Without spin–orbit coupling, a narrow gap in r²SCAN+rVV10 of a compound of Sb, Te, Hg or Tl can be too wide as well as too narrow.", "With spin–orbit coupling a gap in r²SCAN+rVV10 is usually too narrow, so it needn't be nearer the real one than the gap without."], "values": {"conductivity_W_per_m_K": 1.9, "conductivity_by_axis_W_per_m_K": {"a": 1.9, "b": 1.9, "c": 1.9}, "isotopically_pure_conductivity_W_per_m_K": 1.9, "conductivity_in_100_nm_grains_W_per_m_K": 1.1, "conductivity_by_axis_within_one_100_nm_grain_W_per_m_K": {"a": 1.1, "b": 1.1, "c": 1.0}, "frequency_below_which_heat_is_carried_in_100_nm_grains_cm-1": {"50%": 29, "90%": 68}, "percent_of_heat_by_the_lowest_three_branches_in_100_nm_grains": 73, "lattice_thermal_diffusivity_mm2_per_s": 1.5, "isochoric_heat_capacity_MJ_per_m3_K": 1.26, "heat_carriers": {"median_free_path_nm": 76, "median_speed_km_per_s": 1.5, "median_lifetime_ps": 40, "percent_of_heat_capacity_that_carries_half_the_heat": 0.51}, "frequency_below_which_heat_is_carried_cm-1": {"50%": 21, "90%": 54}, "percent_of_heat_by_frequency_cm-1": {"0 to 10": 15, "10 to 20": 33, "20 to 30": 23, "30 to 40": 13, "40 to 50": 4, "50 to 60": 4, "60 to 70": 2, "over 70": 5}, "percent_of_heat_by_branch": {"1": 32, "2": 28, "3": 25, "4": 2, "5": 2, "6": 4, "7 to 21": 7}, "modes_that_carry_the_most_heat": [{"branch": 3, "at": "q = (1/11, 0, 0)", "equivalent_wavevectors": 4, "frequency_cm-1": 14, "speed_km_per_s": 2.7, "lifetime_ps": 140, "percent_of_heat": 5.0}, {"branch": 1, "at": "q = (1/11, 0, 1/7)", "equivalent_wavevectors": 8, "frequency_cm-1": 8, "speed_km_per_s": 1.4, "lifetime_ps": 280, "percent_of_heat": 3.8}, {"branch": 3, "at": "q = (1/11, 0, 1/7)", "equivalent_wavevectors": 8, "frequency_cm-1": 20, "speed_km_per_s": 2.9, "lifetime_ps": 54, "percent_of_heat": 3.4}, {"branch": 1, "at": "q = (1/11, 0, 0)", "equivalent_wavevectors": 4, "frequency_cm-1": 9, "speed_km_per_s": 1.8, "lifetime_ps": 230, "percent_of_heat": 3.4}, {"branch": 3, "at": "q = (0, 0, 1/7)", "equivalent_wavevectors": 2, "frequency_cm-1": 11, "speed_km_per_s": 2.8, "lifetime_ps": 240, "percent_of_heat": 3.2}, {"branch": 2, "at": "q = (1/11, 0, 0)", "equivalent_wavevectors": 4, "frequency_cm-1": 10, "speed_km_per_s": 1.9, "lifetime_ps": 170, "percent_of_heat": 2.9}, {"branch": 2, "at": "q = (1/11, 0, 1/7)", "equivalent_wavevectors": 8, "frequency_cm-1": 13, "speed_km_per_s": 1.9, "lifetime_ps": 88, "percent_of_heat": 2.5}, {"branch": 1, "at": "q = (1/11, 1/11, 1/7)", "equivalent_wavevectors": 8, "frequency_cm-1": 12, "speed_km_per_s": 1.6, "lifetime_ps": 130, "percent_of_heat": 2.1}], "heat_capacity_weighted_anharmonic_linewidth_percent_of_frequency": 1.4, "cubic_forces_at_classical_thermal_displacements_percent_of_harmonic": 20, "four_phonon_percent_of_heat_carrying_phonons_scattering": 14, "tunnelling_percent_of_conductivity": 2}, "structure": {"cell": {"a": 6.147, "c": 11.787}, "sites": [["Hg", "2a", 0, 0, 0], ["Ga", "2b", 0, 0, 0.5], ["Ga", "2c", 0, 0.5, 0.25], ["Te", "8g", 0.2223, 0.2491, 0.6392]], "relaxed_in": "r²SCAN+rVV10", "starting_structure": "a calculated one from the Materials Project"}, "ground_state": {"method": "r²SCAN+rVV10", "program": "dft", "energy_above_hull_meV_per_atom": 0, "magnetic_order": "none"}, "notes_on_the_results": {"notes": ["The conductivity would be 18% higher without four-phonon scattering, and 1% lower in the relaxation-time approximation.", "Our own correction for the longest sound waves, which phono3py's mesh samples poorly, gives 14% of the conductivity.", "The grains' walls are taken to scatter every phonon. The conductivity in grains includes 0.04 W/(m K) of tunnelling, which was calculated again with the walls' scattering added to the modes' widths. The values by axis within one grain include tunnelling.", "By the fitted force constants, the lowest optical mode at Γ is 41 cm⁻¹, moving the atoms mostly perpendicular to c, with 45% of its kinetic energy on Hg and 45% on Te; and the lowest mode of the waves that double the cell, at q = (1/2, 1/2, 0), is 28 cm⁻¹, with 46% of its kinetic energy on Te, 42% on Hg and 12% on Ga. Under 40 cm⁻¹ the fit can be off by tens of cm⁻¹, and can hide a weak instability. A mode can be low because its atoms are heavy, so these shares needn't show which atom is held most loosely.", "A separate calculation of its harmonic spectrum, by frozen waves, found no imaginary mode at its own wavevectors."]}, "run_times": {"this_property": ["Drawing of randomly displaced supercells: 2 s on 4 vCPUs (AMD EPYC).", "r²SCAN+rVV10 single point, 156 runs: from 8 s (35 atoms, 6 k-points) to 29 s (35 atoms, 12 k-points) on 16 vCPUs (AMD EPYC), summing to 31 min.", "r²SCAN+rVV10 single point, 54 runs (21 atoms): from 16 s (9 k-points) to 27 s (12 k-points) on 4 vCPUs (AMD EPYC), summing to 19 min.", "r²SCAN DFPT permittivity and Born charges with their ground state (7 atoms, 5×5×5 k-mesh, 7×7×7 k-mesh for the density and further k-points of its own for the field's response): 52 s on 16 vCPUs (AMD EPYC).", "phono3py and FourPhonon, phonon Boltzmann transport with three-phonon scattering and randomly sampled four-phonon processes, after a fit of force constants to given forces (7 atoms, 1,694 three-phonon q-points): 5.3 min on 16 vCPUs (Intel Xeon).", "Together these used 11 vCPU-hours."]}}